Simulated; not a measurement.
{"property": "capture of carriers at a defect's level", "host": "α-quartz SiO₂", "formula": "SiO2", "space_group": "P3_221", "defect": "As on a site of Si next to Hf on a site of Si", "symbol": "As_Si–Hf_Si", "level": "(0/-1)", "method": "Every value is calculated by DFT, and not measured, in our plane-wave PAW DFT code. Each is under its method's name: the screened hybrid HSE06; DD-r²SCAN, which is r²SCAN with a share of 1/ε∞ = 0.417 of unscreened exact exchange; the middle-range hybrid HISS; or plain r²SCAN, whose gap is too narrow. The cell has 144 sites, on r²SCAN's lattice, with one mean-value k-point and smooth cutoffs centred on 510 eV (HSE06 and HISS) and 540 eV (DD-r²SCAN and r²SCAN). Each charge's start came from a search of many sites, shapes and spins in r²SCAN and HSE06, on an earlier build. HSE06 relaxed those starts. To find two states that a downhill path joins, one charge's structure is then given the other charge and relaxed. Each method relaxed both states at those spins, and followed each along the line through the minima, with closed shells kept unpolarised. Lower electronic states were searched for at both minima's structures, and not at the other points. The points take a looser SCF tolerance than the default, which moved a test's energy by under 0.2 meV. Where the carrier leaves its orbital on the defect, the difference of the two curves is extended as a straight line. Levels have Kumagai and Oba's correction (Phys. Rev. B 89, 195205), and count from that method's own band edges. The ions beyond the cell are added, as a second vibration that a point charge displaces, to the relaxation energies, Huang–Rhys factors, light, barriers and cross-sections. Cross-sections follow Alkauskas, Yan and Van de Walle (Phys. Rev. B 90, 075202), on each method's anharmonic curves. All take HSE06's electron–phonon coupling with the bands within 26 meV of the edge, uncorrected for the cell's charge, and a point charge's Sommerfeld factor at HSE06's harmonic mean mass. That analysis is by our own code. There is no spin–orbit coupling, dispersion term, vibrational entropy or narrowing of the gap by vibrations.", "lab_check": {"result": "This kind missed most of the marks that were set before it was compared with measurements. Only its levels passed. The figures are HSE06's, mostly for Si, Ge and GaN, and no gate oxide or silicon nitride was checked.", "levels": "Passed in HSE06 and DD-r²SCAN, and missed in the other two. 55 of 57 were found, and missed by 0.13 eV on average (10% of the gap), and by up to 0.67. DD-r²SCAN's missed by 0.13, HISS's by 0.18 and r²SCAN's by 0.28. Differences within a host missed by 0.14 eV, which is 90% of their mean size, though those over 0.2 eV had the right sign in 93% of pairs. The only three in oxides (Ga₂O₃ and ZnO) were all about 0.4 eV too shallow (34 to 71% of their depth). HSE06's gaps of GaN and AlN are 8% too narrow, and the other hybrids' 5 to 16% too wide. Oxides' gaps may be further off.", "relaxation_energies": "Missed. 20 were too large by 0.17 eV on average (53% of the measured mean), as an offset and not a factor, and the other hybrids' were larger still. In GaN about 0.07 eV of that comes from how the measured ones are defined. Changes within a host were good to 28%, and those over 0.1 eV had the right sign in 96% of pairs. Ten phonon energies were 37% too low, largely as they leave out the ions beyond the cell.", "light": "Missed. All 16 energies were too low, by 0.45 eV on average (17%; DD-r²SCAN's missed by 12% and HISS's by 11%) and by up to 1.3 in ZnO, though changes over 0.2 eV within a host all had the right sign. Ten widths in GaN were within 11% on average, but their order was unreliable.", "cross_sections": "Missed badly. 30 of 44 got a value. The 16 that release under three times their relaxation energy were off by a median factor of 10, and by up to 10⁵. The other 14 were off by a median factor of about 6,000, and by up to 10¹⁰ or more, nearly all too low, as were all 7 at attractive centres.", "barriers": "Missed. The cross-sections' own had a value for only 11, which missed by 0.02 eV on average, or as much as their size. Of the 16 classical barriers on the curves, 8 were under 0.1 eV, and the rest were 0.12 to 2.3 eV. So a high barrier or a small cross-section here doesn't show that the real capture is slow."}, "known_error": "A random sample, of 69 levels of 25 defects, was repeated in HSE06 in a cell about twice as large, at one k-point. In gaps over 2 eV the levels moved by 0.3% of the gap on average, the relaxation energies by 1.5% of their mean and the barriers by 5% of theirs. In narrower gaps those were 1.3%, 7% and 27%, the last mostly in a few cases. Cross-sections typically moved under twofold, but at worst by over 10⁵ (in Ge). By the later, fuller set of those repeats, about one in nine distances between the minima, and one in seven Huang–Rhys factors, moved by 10% or more. Searching 26 crossings in all coordinates changed their barriers by about 20% of their mean, and lowered 5 by over 0.1 eV. In a small cell, VASP's HSE06 repeated 172 sums of the two relaxation energies to 0.3% of their mean in the wider gaps, and to 0.5% in the narrower. In one more it ended in another electronic state, and was 55% higher. A barrier that rests on an extended curve is rough. Searching 61 defects again, with three times the random moves, found a lower state at 7 of their 183 stable charges (4%).", "definitions": "Q is the mass-weighted distance along the straight line from the higher charge's minimum (x = 0) to the lower's (x = 1). A charge's relaxation energy is its energy at the other's structure above its own minimum. Its phonon energy is from the cell's curvature along Q about that minimum, and its Huang–Rhys factor counts the phonons in its relaxation. A barrier on the curves is the least classical energy at which the two states meet, with the carrier at its band's edge. Tunnelling or a crossing off the line can make a real activation energy far lower, and a repulsive centre's field adds to it. Marcus's is (released − λ)²/4λ, for the mean relaxation energy λ, where the two are within twofold. A capture is inverted if it releases more than the final charge's relaxation energy. Light's energies are vertical ones, between the level and that band's edge. They're given where they lie in the gap and both charges keep the carrier on the defect, and don't show that it glows. A width is at half height, for a Gaussian. It takes one vibration along the line for all those in the cell, and so is narrower than they would give wherever soft and stiff ones both take part. A cross-section is for direct capture by many phonons alone, into one final structure, and is the coefficient over √(3kT/m), with the density-of-states mass. It leaves out capture through excited or hydrogen-like states, other vibrations, Auger capture and light, so a real one can be far larger. The carrier is taken to be in its band, though many oxides trap holes by themselves. A host's atom between the sites, with an empty site beside it, has sometimes just swung aside by about 1 Å, with its bonds whole. A small v is a vacancy.", "notes_with_values_in_HSE06_unless_they_name_another_method": ["Some of these results are doubtful; see the notes after them."], "band_gap_eV": {"HSE06": 7.82, "DD-r²SCAN": 10.58, "HISS": 8.97, "r²SCAN": 6.61}, "level_above_valence_band_eV": {"HSE06": 3.69, "DD-r²SCAN": 5.44, "HISS": 4.32, "r²SCAN": 2.83}, "distance_between_the_minima_u½Å": {"HSE06": 7.19, "DD-r²SCAN": 7.57, "HISS": 7.38, "r²SCAN": 6.88}, "longest_move_of_an_atom_Å": {"HSE06": 0.35, "DD-r²SCAN": 0.38, "HISS": 0.37, "r²SCAN": 0.33}, "part_of_each_relaxation_energy_from_ions_beyond_the_cell_eV": 0.33, "states": [{"charge": 0, "net_spin_μB": 1, "structure_in_HSE06": "One As lies 0.52 Å from a 4-fold site of Si, with 4 O at 1.71 to 1.86 Å. One Hf lies 0.30 Å from a 4-fold site of Si, with 5 O at 1.92 to 2.85 Å. Those two atoms are 3.25 Å apart.", "relaxation_energy_eV": {"HSE06": 1.77, "DD-r²SCAN": 2.05, "HISS": 1.96, "r²SCAN": 1.6}, "phonon_energy_meV": {"HSE06": 17, "DD-r²SCAN": 18, "HISS": 18, "r²SCAN": 17}, "Huang_Rhys_factor": {"HSE06": 88.0, "DD-r²SCAN": 96.0, "HISS": 93.0, "r²SCAN": 79.0}}, {"charge": -1, "net_spin_μB": 0, "structure_in_HSE06": "One O lies between the sites, with 1 Si at 1.59 Å and 1 As at 1.81 Å. One As lies 0.81 Å from a 4-fold site of Si, with 4 O at 1.76 to 2.24 Å. One Hf lies 0.59 Å from a 4-fold site of Si, with 5 O at 1.94 to 2.25 Å. A 2-fold site of O is empty, 1.05 Å from the O, 1.04 Å from the As and 3.61 Å from the Hf.", "relaxation_energy_eV": {"HSE06": 2.15, "DD-r²SCAN": 2.41, "HISS": 2.37, "r²SCAN": 2.02}, "phonon_energy_meV": {"HSE06": 19, "DD-r²SCAN": 19, "HISS": 20, "r²SCAN": 19}, "Huang_Rhys_factor": {"HSE06": 98.0, "DD-r²SCAN": 110.0, "HISS": 110.0, "r²SCAN": 91.0}}], "electron_capture": {"reaction": "As_Si–Hf_Si(0) + e⁻ → As_Si–Hf_Si(-1)", "centre": "neutral", "energy_released_eV": {"HSE06": 4.14, "DD-r²SCAN": 5.14, "HISS": 4.66, "r²SCAN": 3.77}, "Marcus's_barrier_eV": {"HSE06": 0.61, "DD-r²SCAN": 0.95, "HISS": 0.72, "r²SCAN": 0.54}, "emitted_light_eV": {"HSE06": 1.99, "DD-r²SCAN": 2.73, "HISS": 2.29, "r²SCAN": 1.76}, "its_width_at_0_K_eV": {"HSE06": 0.62, "DD-r²SCAN": 0.65, "HISS": 0.65, "r²SCAN": 0.62}, "absorbed_light_that_frees_the_carrier_eV": {"HSE06": 5.9, "DD-r²SCAN": 7.19, "HISS": 6.62, "r²SCAN": 5.37}, "direct_multiphonon_cross_section_at_300_K_cm²": {"HSE06": 7.2e-20, "DD-r²SCAN": 1.1e-23, "HISS": 4.5e-21, "r²SCAN": 7.2e-19}, "its_range_among_the_hybrids_in_decades": 3.8, "in_HSE06": {"coupling_eV_per_u½Å": 0.018, "coupling_taken_at": "As_Si–Hf_Si(-1)", "Sommerfeld_factor_at_300_K": 1.0, "coefficient_at_300_K_cm³_per_s": 1.2e-12, "cross_section_cm²": {"150 K": 6.4e-21, "450 K": 5.1e-19}, "its_activation_energy_near_300_K_eV": 0.12}}, "hole_capture": {"reaction": "As_Si–Hf_Si(-1) + h⁺ → As_Si–Hf_Si(0)", "centre": "attractive", "energy_released_eV": {"HSE06": 3.69, "DD-r²SCAN": 5.44, "HISS": 4.32, "r²SCAN": 2.83}, "barrier_rests_on_an_extended_curve_in": "r²SCAN", "barrier_on_the_curves_eV": {"DD-r²SCAN": "not found, as too few points count"}, "Marcus's_barrier_eV": {"HSE06": 0.38, "DD-r²SCAN": 1.15, "HISS": 0.53, "r²SCAN": 0.15}, "emitted_light_eV": {"HSE06": 1.92, "DD-r²SCAN": 3.39, "HISS": 2.36, "r²SCAN": 1.24}, "its_width_at_0_K_eV": {"HSE06": 0.56, "DD-r²SCAN": 0.58, "HISS": 0.58, "r²SCAN": 0.55}, "absorbed_light_that_frees_the_carrier_eV": {"HSE06": 5.83, "DD-r²SCAN": 7.85, "HISS": 6.69, "r²SCAN": 4.85}, "doubts_on_the_cross_section": "An attractive centre often captures much faster through its hydrogen-like states.", "direct_multiphonon_cross_section_at_300_K_cm²": {"HSE06": 8.2e-20, "HISS": 3.1e-22, "r²SCAN": 1.5e-16}, "its_range_among_the_hybrids_in_decades": 2.4, "in_HSE06": {"coupling_eV_per_u½Å": 0.0054, "coupling_taken_at": "As_Si–Hf_Si(0)", "Sommerfeld_factor_at_300_K": 63.0, "coefficient_at_300_K_cm³_per_s": 4.7e-13, "cross_section_cm²": {"150 K": 3.5e-20, "450 K": 2.4e-19}, "its_activation_energy_near_300_K_eV": 0.05}}, "agreement_between_methods": {"the_level_lies": {"in the gap's lower half": "HSE06, HISS and r²SCAN", "in the gap's upper half": "DD-r²SCAN"}, "the_lower_barrier_on_the_curves_is": {"the electron's": "HSE06, HISS and r²SCAN"}, "the_electron's_capture_is": {"inverted": "HSE06, DD-r²SCAN, HISS and r²SCAN"}, "the_hole's_capture_is": {"inverted": "HSE06, DD-r²SCAN, HISS and r²SCAN"}, "range_of_λ_among_the_hybrids_as_percent_of_its_mean": 13}, "atoms_in_HSE06": {"orbital_that_takes_the_carrier": "By Löwdin's projections at x = 0.5 and one k-point, which can make like atoms differ, it has 44% on As1 (mostly s), 22% on O4 (mostly p) and 15% on O3 (mostly p), and 0% on the half of the atoms that is furthest from the defect.", "bonds_and_near_distances_that_change_most_Å_from_0_to_-1": ["O4–Hf1 2.852 → 2.249", "O3–O4 3.58 → 4.03", "O4–As1 1.862 → 2.244", "O7–Hf1 1.925 → 2.005", "O2–As1 1.743 → 1.821", "O1–As1 1.714 → 1.757", "Si1–O4 1.628 → 1.591"], "columns": "atom | place at x = 0, in Å from the defect's middle | move to x = 1, in Å | moments at x = 0 and 1, in μB | Bader charges likewise", "nearest_atoms": ["As1 | -0.41 1.29 0.89 | -0.02 0.27 -0.06 | 0.43 0.00 | 2.40 1.93", "Hf1 | 0.41 -1.29 -0.89 | 0.10 0.22 0.24 | 0.00 0.00 | 2.74 2.77", "O1 | -0.71 0.26 -0.45 | 0.02 0.23 -0.09 | 0.03 0.00 | -1.28 -1.29", "O2 | -1.33 0.47 2.12 | 0.00 0.04 -0.10 | 0.05 0.00 | -1.45 -1.50", "O3 | -1.57 2.55 0.37 | -0.30 -0.01 -0.03 | 0.18 0.00 | -1.43 -1.52", "O4 | 1.23 0.47 1.20 | 0.11 -0.28 -0.18 | 0.22 0.00 | -1.43 -1.57", "O5 | 1.59 -0.79 -2.31 | 0.13 0.03 0.18 | 0.00 0.00 | -1.49 -1.51", "O6 | 1.53 -2.18 0.40 | -0.14 -0.17 0.12 | 0.00 0.00 | -1.51 -1.54", "O7 | -0.62 -2.67 -1.74 | 0.09 0.23 0.07 | 0.00 0.00 | -1.50 -1.54", "Si1 | 2.14 0.36 2.54 | 0.01 -0.13 -0.16 | 0.02 0.00 | 3.34 3.33"]}, "curves_in_HSE06": {"columns": "x | Q in u½Å | the cell's energy in eV above its own minimum, of As_Si–Hf_Si(0) | of As_Si–Hf_Si(-1). Brackets mark a point that the curve leaves out, as one charge's electrons are changing their state there or before it, and a dash one that wasn't obtained.", "points": ["-1.14 | -8.19 | 2.545 | (6.936)", "-0.83 | -5.99 | 1.391 | 5.540", "-0.56 | -4.02 | 0.614 | 4.206", "-0.30 | -2.13 | 0.165 | 2.984", "0.00 | 0.00 | 0.000 | 1.813", "0.25 | 1.80 | 0.103 | 1.044", "0.50 | 3.60 | 0.387 | 0.482", "0.75 | 5.40 | 0.831 | 0.128", "1.00 | 7.19 | 1.436 | 0.000", "1.27 | 9.11 | 2.293 | 0.177", "1.48 | 10.65 | 3.170 | 0.644", "1.68 | 12.07 | (4.125) | 1.453", "1.86 | 13.39 | – | 2.661"]}, "host_crystal": {"primitive_cell_Å": ["4.9192 0.0000 0.0000", "-2.4596 4.2602 0.0000", "0.0000 0.0000 5.4160"], "supercell_matrix": [[-2, 1, 0], [-2, -3, 0], [2, 1, 2]], "nearest_image_Å": 13, "means_over_directions_in_r²SCAN": {"optical_permittivity": 2.4, "static_permittivity": 4.5, "mean_longitudinal_optical_phonon_meV": 124}, "masses_of_one_band_and_valley_in_HSE06": {"electron": {"density_of_states": 0.49, "harmonic_mean": 0.49}, "hole": {"density_of_states": 4.2, "harmonic_mean": 3.0}}}, "notes_on_the_results": {"notes_with_values_in_HSE06_unless_they_name_another_method": ["As_Si–Hf_Si(0) is never the lowest charge if another defect of the same atoms counts at -1 (a negative U), by at least 0.42 eV: +1 and -1 are equal at 3.92 eV from the valence band's edge.", "This As_Si–Hf_Si(-1) lies 0.18 eV above the lowest that was found at that charge, which is no longer the defect as it's named. The level between the two charges' lowest states is at 3.50 eV from the valence band's edge.", "A level that involves a strongly relaxed state can depend on the cell. "]}, "run_times": ["HSE06 relaxation and search for lower electronic states in our DFT code, 4 runs (144 atoms): 23 to 30 s each on one H100.", "HSE06 in our DFT code: both charges' relaxations, the points of both curves, and the searches for lower electronic states (144 atoms): 153 s on one H100.", "HSE06 relaxation of the perfect supercell, and band edges in the primitive cell, in our DFT code (144 atoms): 15 s on one H200.", "HSE06 electron–phonon couplings with the band edges in our DFT code (144 atoms): 104 s on one H100.", "DD-r²SCAN in our DFT code: both charges' relaxations, the points of both curves, and the searches for lower electronic states (144 atoms): 195 s on one H100.", "DD-r²SCAN relaxation of the perfect supercell, and band edges in the primitive cell, in our DFT code (144 atoms): 14 s on one H200.", "HISS in our DFT code: both charges' relaxations, the points of both curves, and the searches for lower electronic states (144 atoms): 205 s on one H100.", "HISS relaxation of the perfect supercell, and band edges in the primitive cell, in our DFT code (144 atoms): 24 s on one H200.", "r²SCAN in our DFT code: both charges' relaxations, the points of both curves, and the searches for lower electronic states (144 atoms): 585 s on 32 vCPUs (AMD EPYC 9755).", "r²SCAN relaxation of the perfect supercell, and band edges in the primitive cell, in our DFT code (144 atoms): 10 s on 32 vCPUs (AMD EPYC)."]}